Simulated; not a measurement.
{"formula": "InTiSe2", "space_group": "R-3m", "property": "relaxed structure and formation energy", "method": {"name": "r²SCAN", "program": "dft", "known_error": "On compounds other than oxides and halides in our tests, it missed measured formation enthalpies by 0.06 eV per atom and volumes by 1.6% on average. Its competing phases and elements may have used any of our builds. Put on one zero, their energies agreed within 0.13 meV per atom in nine of ten, but about one magnetic run in fifty ended in another state."}, "notes": ["A learned potential took the relaxation's first steps, and DFT finished it. No distortion of lower symmetry was looked for, except any that an order of spins or orbitals brings, so the crystal may be unstable against one.", "The hull is built from a list of measured and predicted phases of these elements, in the same method. Most of those were relaxed by a learned potential and then loosely by DFT, which in a few left the potential's cell as it was.", "In our tests the cohesive energies of 22 transition metals missed by 0.4 eV per atom on average, and a compound carries its elements' errors in proportion.", "The states at the Fermi level are averaged over about 0.1 eV.", "Our list of phases has no other structure of this formula, so none was compared."], "caution": "Some of these results are doubtful; see the notes after them.", "values": {"formation_energy_eV_per_atom": -0.977, "energy_above_hull_meV_per_atom": 47, "cohesive_energy_eV_per_atom": 4.01, "band_gap_eV": 0.0, "states_at_fermi_level_per_eV_per_atom": 0.56, "unenhanced_sommerfeld_coefficient_mJ_per_K2_per_mol_of_atoms": 1.32, "density_g_per_cm3": 5.42, "volume_Å3_per_atom": 24.54, "magnetic_order": "ferromagnetic", "kind_of_order_is_decided_in_this_method": false, "net_moment_μB_per_formula_unit": 0.2, "dimensions_of_bonding": 3, "is_polar": false, "nearest_neighbours_Å": {"Ti–Se": 2.55, "In–Se": 3.03}, "neighbours": {"In": "2 Se at 3.03 Å (180° apart) and 6 In at 3.52 Å", "Ti": "6 Se at 2.55 Å [TiSe₆ octahedron]", "Se": "3 Ti at 2.55 Å and 1 In at 3.03 Å"}, "shortest_distances_of_other_pairs_Å": {"Ti–Ti": 3.52}, "lowest_mixture_of_other_formulas": [{"formula": "Ti3Se4", "space_group": "P6_3/m", "share_of_atoms": 0.583, "formation_energy_eV_per_atom": -1.366, "structure_is_from": "the Materials Project"}, {"formula": "InSe", "space_group": "P6_3/mmc", "share_of_atoms": 0.333, "formation_energy_eV_per_atom": -0.682, "structure_is_from": "the Materials Project"}, {"formula": "In", "share_of_atoms": 0.083}], "energy_above_that_mixture_meV_per_atom": 47}, "structure": {"cell": {"a": 3.523, "c": 27.404}, "sites": [["In", "3a", 0, 0, 0], ["Ti", "3b", 0, 0, 0.5], ["Se", "6c", 0, 0, 0.1106]], "relaxed_in": "r²SCAN", "before_relaxation": {"source": "a calculated one from the Alexandria database", "space_group": "R-3m", "cell": {"a": 3.519, "c": 27.798}, "sites": [["In", "3a", 0, 0, 0], ["Ti", "3b", 0, 0, 0.5], ["Se", "6c", 0, 0, 0.1106]]}}, "notes_on_the_results": {"notes": ["Through its 6 Se, Ti shares edges with 6 Ti. That count leaves out In.", "The formation energy is relative to tetragonal In, ω-Ti (lower in r²SCAN than its usual form) and trigonal Se.", "The magnetic order is undecided, since the lowest states are too close to rank with confidence. DFT often gives a metal weak moments that the real one lacks, so this one's may not be real."]}, "run_times": {"relaxation_and_ground_state": ["The learned potential PET-MAD, first guess at the structure, which DFT may not use (4 atoms): 16 s on 4 vCPUs (AMD EPYC).", "r²SCAN single point, 11 runs: from 4 s (4 atoms, 121 k-points, spin-polarised, light settings) to 21 s (8 atoms, 72 k-points, spin-polarised, light settings) on 4 vCPUs (AMD EPYC), summing to 92 s.", "r²SCAN single point, 2 runs (8 atoms, spin-polarised, light settings): 9 s (200 k-points) and 9 s (216 k-points) on 16 vCPUs (AMD EPYC).", "r²SCAN relaxation (4 atoms, 432 k-points, spin-polarised, 5 steps): 21 s on 4 vCPUs (AMD EPYC).", "r²SCAN relaxation, 3 runs (4 atoms, 2,700 k-points, 5 steps): from 12 s to 33 s (spin-polarised) on 16 vCPUs (AMD EPYC), summing to 66 s.", "r²SCAN single point with band energies (4 atoms, 2,700 k-points, bands at 267 k-points, spin-polarised): 19 s on 16 vCPUs (AMD EPYC).", "Together these used 36 vCPU-minutes."]}}